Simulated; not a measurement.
{"property": "hyperfine couplings of a paramagnetic defect, as ESR and ENDOR would see them", "host": "orthorhombic Si₂N₂O", "formula": "Si2N2O", "defect": "B on a site of Si next to a vacancy of N", "symbol": "B_Si–v_N", "charge": -1, "spin_S": "1/2", "method": "Every coupling is calculated by DFT, and not measured, in the plane-wave PAW program VASP 6.6.1 (a patched build), with the tensors as in Szász, Hornos, Marsman and Gali (Phys. Rev. B 88, 075202). Each is under its method's name: the screened hybrid HSE06; DD-PBE0, an unscreened hybrid with a share of 1/ε∞ = 0.311 of exact exchange (with ε∞ from r²SCAN in our DFT code); the meta-GGA r²SCAN; or the GGA PBEsol. With less exact exchange a trapped carrier tends to spread further. The cell has 160 sites, on r²SCAN's lattice from our DFT code, with the Γ point alone, a cutoff of 400 eV and the PAW files B, N, O and Si_GW. The starting structure and the spin came from an earlier search over sites, shapes and spins, in r²SCAN and HSE06 in our DFT code. HSE06 relaxed it at that spin, aiming at forces under 0.05 eV/Å. Each method was then made self-consistent at that one structure and spin, from HSE06's orbitals. The contact term includes VASP's perturbative term for the core's polarisation at B, N and O, which VASP finds with a GGA's potential in every method. It leaves out the frozen core's polarisation at Si. The calculation is scalar-relativistic, with no spin–orbit coupling, and so has no g shift and no orbital term. It has no vibrations either. Nuclear spins, moments and abundances are from EasySpin's table, after Stone (IAEA INDC(NDS)-0658 and 0650).", "lab_check": "For nuclei other than transition-metal guests' own, the method passed its check against 73 measured couplings of 45 centres: HSE06's median error in a coupling's size was 7%, with 65 within 30%. DD-PBE0's was 7%, r²SCAN's 10% and PBEsol's 19%. HSE06's median error in 16 measured quadrupole couplings' sizes was 8%, and 58 of 71 centres had the point group of their source's model. Signs weren't checked, and many of the measured values were read from abstracts or from others' tables. Another 8 measured centres have no finished calculation.", "known_error": "In tests in HSE06 on a few centres, the largest coupling of the atom with the most spin changed by up to 7% in a cell twice as large (5 centres, in SiC, AlN, Si₃N₄ and HfO₂), by up to 3% with a higher cutoff and finer grids (9 centres), and by under 1% when relaxed further (10). In the first two of those tests, weaker couplings changed by up to 11% and 6%. All of those were at the Γ point. For five more centres in smaller cells of InGaZnO₄, In₂O₃ and ZnO, three of them at a mean-value point, the higher cutoff and finer grids changed none by over 4%. In narrower gaps the spin reaches further, and the errors are larger: for Se⁺ in Si, in PBEsol, 512 sites on a mesh changed the nearest Si's coupling by about 20%, and a weaker one by over a factor of two. Each PAW file was tested on a few small radicals or free ions, against all-electron X2C in PySCF in the same functional, with the coupling's operator by our own code. Each isotope below has VASP's error in a for the worst test with s-like spin, and for the worst with pure p or d spin, whose a comes from polarisation alone, where there was such a test. Those errors are percentages of the all-electron HSE06 value, and a positive one lies on the side away from zero. With p or d spin, much of r²SCAN's and PBEsol's difference from HSE06 in a is this error in the core's treatment, so b and the atoms' spins compare the functionals more fairly. The field gradients weren't tested in that way. Quadrupole couplings of B, Zn, Ga, Ge and In may be somewhat off. Searching 61 defects again, with three times the random moves, found a lower state at 7 of their 183 stable charges (4%).", "definitions": "Couplings are for H = S·A·I, with the state's whole spin S, and include the sign of the isotope's magnetic moment. The isotropic part a is the contact term. The axial part b is half of the dipolar principal value of largest size, so an axial tensor has a + 2b along its axis and a − b across it. At g = 2, 28.0 MHz splits a line by 1 mT. Vzz is the electric field gradient's principal value of largest size, and η is |Vxx − Vyy|/|Vzz|. In the methods other than HSE06, b and Vzz are from the principal values whose axes lie nearest to HSE06's. An atom's spin is the net spin, in electrons, of all the space that is nearer to it than to any other atom, so a vacancy's is shared among its neighbours. The parts by angular momentum are those within its PAW sphere, which misses much of a diffuse orbital and can take in some of a neighbour's. Places are in Å from the defect's middle. They and the axes are in the Cartesian frame of the primitive cell below. A small v is a vacancy.", "notes": ["In the search this charge was never the lowest, at any Fermi level in the gap, so it would be seen only out of equilibrium, as after light or irradiation."], "structure_in_HSE06": {"in_words": "One B lies 0.34 Å from a 4-fold site of Si, with 1 O at 1.42 Å and 2 N at 1.50 to 1.54 Å. A 3-fold site of N is empty, 2.05 Å from the B.", "atoms_as_element_x_y_z_spin": ["B -0.53 -0.77 -0.40 0.28", "Si 0.80 0.70 1.73 0.24", "O -1.84 -0.27 -0.13 0.04", "N -0.10 -2.01 0.33 0.06", "N -0.04 -0.68 -1.86 0.01", "Si 0.97 2.30 -0.16 0.17"]}, "spin_on_all_atoms_by_element": {"HSE06": {"B": 0.28, "N": 0.17, "O": 0.09, "Si": 0.47}, "DD-PBE0": {"B": 0.28, "N": 0.16, "O": 0.09, "Si": 0.47}, "r²SCAN": {"B": 0.29, "N": 0.16, "O": 0.09, "Si": 0.46}, "PBEsol": {"B": 0.27, "N": 0.17, "O": 0.09, "Si": 0.46}}, "isotopes": {"¹¹B": {"I": "3/2", "γ/2π_MHz/T": 13.663, "Q_barn": 0.04059, "natural_abundance_percent": 80.1, "tests_on_radicals": {"with s-like spin": {"all_electron_a_in_HSE06_MHz": 375, "VASP's_error_percent": {"HSE06": 1, "r²SCAN": 2, "PBEsol": 4}}, "with pure p spin": {"all_electron_a_in_HSE06_MHz": -22.0, "VASP's_error_percent": {"HSE06": 99, "r²SCAN": -81, "PBEsol": 5}}, "VASP's_error_in_b_in_HSE06_percent": 2}}, "²⁹Si": {"I": "1/2", "γ/2π_MHz/T": -8.465, "natural_abundance_percent": 4.6832, "tests_on_radicals": {"with s-like spin": {"all_electron_a_in_HSE06_MHz": -416, "VASP's_error_percent": {"HSE06": 1, "r²SCAN": -5, "PBEsol": 2}}, "with pure p spin": {"all_electron_a_in_HSE06_MHz": -145, "VASP's_error_percent": {"HSE06": 3, "r²SCAN": -15, "PBEsol": 8}}, "VASP's_error_in_b_in_HSE06_percent": -1}}, "¹⁷O": {"I": "5/2", "γ/2π_MHz/T": -5.774, "Q_barn": -0.0256, "natural_abundance_percent": 0.038, "tests_on_radicals": {"with s-like spin": {"all_electron_a_in_HSE06_MHz": -275, "VASP's_error_percent": {"HSE06": 3, "r²SCAN": 15, "PBEsol": 6}}, "with pure p spin": {"all_electron_a_in_HSE06_MHz": -58.8, "VASP's_error_percent": {"HSE06": 5, "r²SCAN": 69, "PBEsol": 19}}, "VASP's_error_in_b_in_HSE06_percent": 2}}, "¹⁴N": {"I": "1", "γ/2π_MHz/T": 3.078, "Q_barn": 0.02044, "natural_abundance_percent": 99.632, "tests_on_radicals": {"with s-like spin": {"all_electron_a_in_HSE06_MHz": 127, "VASP's_error_percent": {"HSE06": 2, "r²SCAN": 13, "PBEsol": 5}}, "with pure p spin": {"all_electron_a_in_HSE06_MHz": 26.2, "VASP's_error_percent": {"HSE06": 6, "r²SCAN": 67, "PBEsol": 22}}, "VASP's_error_in_b_in_HSE06_percent": 3}}}, "about_the_shells": "No symmetry was imposed on the runs. The approximate point group has those of the crystal's operations that keep the nearby atoms within 0.07 Å (0.2 Å in a flexible network, if its bonds match), and the main spins and their couplings within 15%, in HSE06 or on a mesh if one was run. Spins and tensors are averaged over it, since the supercell and its k-point often have less symmetry than the defect. Where they split like nuclei by more than that, the group found is too low. A shell is the nuclei of one element that lie about as far from the defect's middle and whose principal values match within about 5% of the largest, by symmetry or by chance. Its values are their mean, and its place, neighbours and axis are those of one of them. Only the defect's own atoms, those with the most spin and the most strongly coupled are given, and none that lies nearly as close to the defect's image in the next cell. The values are for one frozen structure, whose spin can be gathered on fewer atoms than ESR finds. A real centre that hops or tunnels between like distortions shows their average, and one on another of the host's sites may differ.", "approximate_point_group": "C1", "shells": [{"nucleus": "¹¹B", "count": 1, "role": "the defect's own and the one with the most spin in HSE06", "place_Å": "-0.53 -0.77 -0.40", "neighbours": "1 O at 1.42 Å and 2 N at 1.50 to 1.54 Å", "spin_on_each_atom": {"HSE06": 0.28, "DD-PBE0": 0.28, "r²SCAN": 0.29, "PBEsol": 0.267}, "spin_in_its_sphere_in_HSE06": {"s": 0.019, "p": 0.106}, "isotropic_a_MHz": {"HSE06": 75.7, "DD-PBE0": 73.9, "r²SCAN": 100.0, "PBEsol": 74.9}, "core's_part_of_a_in_HSE06_MHz": -19.0, "axial_b_MHz": {"HSE06": 15.8, "DD-PBE0": 15.6, "r²SCAN": 17.0, "PBEsol": 15.6}, "principal_values_in_HSE06_MHz": [107, 60.3, 59.4], "axis_of_b_in_HSE06": "0.49 0.73 0.47", "quadrupole_coupling_eQVzz/h_MHz": {"HSE06": 1.88, "DD-PBE0": 1.94, "r²SCAN": 1.72, "PBEsol": 1.61}, "η_in_HSE06": 0.33}, {"nucleus": "²⁹Si", "count": 1, "place_Å": "0.97 2.30 -0.16", "from_the_nearest_atom_with_the_most_spin_Å": 3.43, "neighbours": "1 O at 1.65 Å, 2 N at 1.74 to 1.77 Å and 1 Si at 2.48 Å", "spin_on_each_atom": {"HSE06": 0.17, "DD-PBE0": 0.172, "r²SCAN": 0.165, "PBEsol": 0.164}, "spin_in_its_sphere_in_HSE06": {"s": 0.05, "p": 0.053, "d": 0.006}, "isotropic_a_MHz": {"HSE06": -474, "DD-PBE0": -480, "r²SCAN": -463, "PBEsol": -454}, "axial_b_MHz": {"HSE06": -19.7, "DD-PBE0": -20.2, "r²SCAN": -19.5, "PBEsol": -17.7}, "principal_values_in_HSE06_MHz": [-514, -456, -454], "axis_of_b_in_HSE06": "0.09 -0.66 0.75"}, {"nucleus": "²⁹Si", "count": 1, "place_Å": "0.80 0.70 1.73", "from_the_nearest_atom_with_the_most_spin_Å": 2.92, "neighbours": "1 O at 1.68 Å, 2 N at 1.81 to 1.83 Å and 1 Si at 2.48 Å", "spin_on_each_atom": {"HSE06": 0.237, "DD-PBE0": 0.239, "r²SCAN": 0.233, "PBEsol": 0.229}, "spin_in_its_sphere_in_HSE06": {"s": 0.017, "p": 0.049, "d": 0.026}, "isotropic_a_MHz": {"HSE06": -155, "DD-PBE0": -150, "r²SCAN": -166, "PBEsol": -179}, "axial_b_MHz": {"HSE06": -20.7, "DD-PBE0": -21.1, "r²SCAN": -20.8, "PBEsol": -19.0}, "principal_values_in_HSE06_MHz": [-197, -138, -131], "axis_of_b_in_HSE06": "0.50 0.73 0.46"}, {"nucleus": "¹⁷O", "count": 1, "place_Å": "-1.84 -0.27 -0.13", "from_the_nearest_atom_with_the_most_spin_Å": 1.42, "neighbours": "1 B at 1.42 Å and 1 Si at 1.62 Å", "spin_on_each_atom": {"HSE06": 0.036, "DD-PBE0": 0.036, "r²SCAN": 0.035, "PBEsol": 0.037}, "spin_in_its_sphere_in_HSE06": {"s": 0.006, "p": 0.017}, "isotropic_a_MHz": {"HSE06": -55.4, "DD-PBE0": -55.7, "r²SCAN": -61.5, "PBEsol": -53.8}, "core's_part_of_a_in_HSE06_MHz": 2.02, "axial_b_MHz": {"HSE06": -4.17, "DD-PBE0": -4.19, "r²SCAN": -4.11, "PBEsol": -4.17}, "principal_values_in_HSE06_MHz": [-63.8, -51.5, -51.1], "axis_of_b_in_HSE06": "0.60 0.61 0.51", "quadrupole_coupling_eQVzz/h_MHz": {"HSE06": -6.51, "DD-PBE0": -6.56, "r²SCAN": -6.26, "PBEsol": -6.13}, "η_in_HSE06": 0.35}, {"nucleus": "¹⁷O", "count": 1, "place_Å": "2.54 2.78 -0.20", "from_the_nearest_atom_with_the_most_spin_Å": 4.71, "neighbours": "2 Si at 1.61 to 1.65 Å", "spin_on_each_atom": {"HSE06": 0.036, "DD-PBE0": 0.036, "r²SCAN": 0.036, "PBEsol": 0.037}, "spin_in_its_sphere_in_HSE06": {"s": 0.004, "p": 0.021}, "isotropic_a_MHz": {"HSE06": -37.9, "DD-PBE0": -38.3, "r²SCAN": -40.5, "PBEsol": -36.9}, "core's_part_of_a_in_HSE06_MHz": 3.34, "axial_b_MHz": {"HSE06": -5.16, "DD-PBE0": -5.21, "r²SCAN": -5.26, "PBEsol": -5.03}, "principal_values_in_HSE06_MHz": [-48.2, -33.2, -32.3], "axis_of_b_in_HSE06": "0.55 0.68 -0.48", "quadrupole_coupling_eQVzz/h_MHz": {"HSE06": -4.92, "DD-PBE0": -4.96, "r²SCAN": -4.64, "PBEsol": -4.6}, "η_in_HSE06": 0.31}, {"nucleus": "²⁹Si", "count": 1, "place_Å": "-3.43 -0.49 -0.34", "from_the_nearest_atom_with_the_most_spin_Å": 2.91, "neighbours": "1 O at 1.62 Å and 3 N at 1.73 to 1.74 Å", "spin_on_each_atom": {"HSE06": 0.009, "DD-PBE0": 0.008, "r²SCAN": 0.009, "PBEsol": 0.01}, "spin_in_its_sphere_in_HSE06": {"s": 0.004, "p": 0.004, "d": 0.001}, "isotropic_a_MHz": {"HSE06": -35.5, "DD-PBE0": -34.0, "r²SCAN": -38.8, "PBEsol": -40.7}, "axial_b_MHz": {"HSE06": -1.86, "DD-PBE0": -1.85, "r²SCAN": -1.92, "PBEsol": -1.85}, "principal_values_in_HSE06_MHz": [-39.2, -33.6, -33.6], "axis_of_b_in_HSE06": "0.99 -0.10 -0.07"}, {"nucleus": "¹⁴N", "count": 1, "place_Å": "-0.02 -0.57 2.75", "from_the_nearest_atom_with_the_most_spin_Å": 3.2, "neighbours": "3 Si at 1.71 to 1.83 Å", "spin_on_each_atom": {"HSE06": 0.045, "DD-PBE0": 0.045, "r²SCAN": 0.043, "PBEsol": 0.043}, "spin_in_its_sphere_in_HSE06": {"s": 0.009, "p": 0.019}, "isotropic_a_MHz": {"HSE06": 28.4, "DD-PBE0": 28.9, "r²SCAN": 28.5, "PBEsol": 26.5}, "core's_part_of_a_in_HSE06_MHz": -0.9, "axial_b_MHz": {"HSE06": 1.63, "DD-PBE0": 1.66, "r²SCAN": 1.6, "PBEsol": 1.52}, "principal_values_in_HSE06_MHz": [31.6, 26.9, 26.6], "axis_of_b_in_HSE06": "-0.04 -0.67 0.74", "quadrupole_coupling_eQVzz/h_MHz": {"HSE06": -2.35, "DD-PBE0": -2.36, "r²SCAN": -2.24, "PBEsol": -2.19}, "η_in_HSE06": 0.39}, {"nucleus": "²⁹Si", "count": 1, "place_Å": "-0.38 -0.45 4.42", "from_the_nearest_atom_with_the_most_spin_Å": 4.84, "neighbours": "1 O at 1.64 Å and 3 N at 1.71 to 1.75 Å", "spin_on_each_atom": {"HSE06": 0.011, "DD-PBE0": 0.011, "r²SCAN": 0.011, "PBEsol": 0.013}, "spin_in_its_sphere_in_HSE06": {"s": 0.003, "p": 0.004, "d": 0.002}, "isotropic_a_MHz": {"HSE06": -25.4, "DD-PBE0": -25.0, "r²SCAN": -26.0, "PBEsol": -26.6}, "axial_b_MHz": {"HSE06": -1.71, "DD-PBE0": -1.71, "r²SCAN": -1.74, "PBEsol": -1.67}, "principal_values_in_HSE06_MHz": [-28.8, -23.8, -23.6], "axis_of_b_in_HSE06": "-0.23 0.53 0.81"}], "agreement_between_methods": {"about": "Each is against HSE06. The overlap is 1 − Σ|s − s′|/Σ(|s| + |s′|) over all atoms, and is 1 where their spins are the same. The counts and the mean are over the shells above that have a principal value of 5 MHz or more in HSE06, and the mean is of the changes' sizes, in the principal value whose axis lies nearest to that of HSE06's largest.", "DD-PBE0": {"overlap_of_the_atoms'_spins": 1.0, "shells_with_the_same_sign_of_a": "8 of 8", "same_strongest_shell": true, "mean_change_in_the_largest_principal_value_percent": 2}, "r²SCAN": {"overlap_of_the_atoms'_spins": 0.98, "shells_with_the_same_sign_of_a": "8 of 8", "same_strongest_shell": true, "mean_change_in_the_largest_principal_value_percent": 7}, "PBEsol": {"overlap_of_the_atoms'_spins": 0.97, "shells_with_the_same_sign_of_a": "8 of 8", "same_strongest_shell": true, "mean_change_in_the_largest_principal_value_percent": 6}}, "host_crystal": {"space_group": "Cmc2_1", "primitive_cell_Å": ["0.0000 0.0000 4.8559", "4.4423 2.7505 0.0000", "-4.4423 2.7505 0.0000"], "supercell_matrix": [[-2, 2, 1], [-2, -2, -1], [0, -2, 1]], "nearest_image_Å": 13.5}, "run_times": ["a rough start in PBEsol or PBEsol+U, an HSE06 relaxation, and the couplings in HSE06 and then in the three other methods, in VASP (159 atoms): 3,656 s on 16 vCPUs (AMD EPYC)."]}